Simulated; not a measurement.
{"formula": "BaBi2Nb2O9", "space_group": "Cmc2_1", "property": "refractive index and optical absorption", "method": {"name": "r²SCAN by independent particles, moved to HSE06's gap, without excitons, local fields, phonons or spin–orbit coupling", "program": "dft", "known_error": "In our tests on 54 crystals with direct gaps over 1.2 eV, it missed the refractive index measured below the gap by 3% on average, while Abbe numbers were about a quarter too high, and absorption near the edge was often only half the measured."}, "notes": ["If p, d or f levels of Bi form a band edge, spin–orbit coupling mixes them, which can brighten a weak or forbidden transition, though not one that parity forbids, and can shrink the spread between polarisations.", "The onsets share the error of HSE06's gap. In our tests on 25 oxides of early transition metals to which it gave 2 to 4 eV, HSE06 missed the measured gap, mostly an edge of absorption, by 0.4 eV on average, and was usually too wide."], "values": {"refractive_index_at_long_wavelengths": 2.24, "electronic_permittivity": 5.04, "refractive_index_at_589_nm": 2.32, "refractive_index_at_589_nm_by_polarisation": {"along a": 2.32, "along b": 2.31, "along c": 2.31}, "birefringence_at_long_wavelengths": 0.003, "birefringence_at_589_nm": 0.006, "abbe_number": 24, "onset_of_direct_absorption_at_1_per_μm_eV": 4.49, "onset_above_band_gap_eV": 0.87, "onset_of_direct_absorption_at_10_per_μm_eV": 4.87, "direct_absorption_at_589_nm_per_μm": 0, "efficiency_of_an_ideal_solar_cell_0.5_μm_thick_by_direct_absorption_percent": 0.0}, "structure": {"cell": {"a": 25.064, "b": 5.643, "c": 5.69}, "sites": [["Ba", "4a", 0, 0.2496, 0], ["Bi", "8b", 0.2008, 0.2566, 0.1121], ["Nb", "8b", 0.0857, 0.2504, 0.5134], ["O", "4a", 0, 0.2464, 0.4849], ["O", "8b", 0.0783, 0.4992, 0.7362], ["O", "8b", 0.0802, 0.0008, 0.2351], ["O", "8b", 0.1596, 0.2608, 0.4707], ["O", "8b", 0.2498, 0.0048, 0.2986]], "relaxed_in": "r²SCAN", "starting_structure": "a calculated one from the Alexandria database"}, "ground_state": {"method": "r²SCAN", "program": "dft", "energy_above_hull_meV_per_atom": 0, "magnetic_order": "none"}, "notes_on_the_results": {"notes": ["Every transition is moved up by 0.95 eV, which makes the least direct gap 3.67 eV, as in HSE06. The band gap in HSE06 is 3.63 eV, and without phonons nothing is absorbed between the two.", "The transition across r²SCAN's least direct gap, at Γ, is forbidden or nearly so: its Kane energy 2|p|²/m is under 0.01 eV. The first transition at that point whose mean Kane energy is 1 eV or more lies 1.21 eV higher.", "Direct absorption that is under 1 per μm, but can still matter in a thick piece, begins at the least direct gap of 3.67 eV.", "Some polarisation reaches 1 per μm at 4.25 eV, and at 4.71 eV all of them do, a spread of 0.46 eV. By axis, it is first reached at 4.54 eV along a, 4.25 eV along b and 4.71 eV along c.", "Up to 11 eV, the mean ε₂, smoothed by 0.1 eV, has peaks of 9.5 at 6.0 eV and 5.5 at 8.8 eV.", "The remaining notes are on the crystal's structure and ground state.", "Without spin–orbit coupling, a wide gap in r²SCAN of an oxide of Bi is typically within about 10% of the measured edge of absorption."]}, "run_times": {"this_property": ["HSE06 single point with band energies (28 atoms, 36 k-points, bands at 4 k-points): 56 s on 16 vCPUs (AMD EPYC).", "r²SCAN single point with independent-particle optics (28 atoms, 48 k-points, 24-point k-mesh for the optics, 236 bands, k·p interpolation between the k-points): 3.5 min on 4 vCPUs (AMD EPYC).", "r²SCAN single point with independent-particle optics (28 atoms, 48 k-points, 1 k-point for the optics, 75 empty bands): 77 s on 4 vCPUs (AMD EPYC).", "Together these used 34 vCPU-minutes."]}}